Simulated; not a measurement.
{"molecule": "[Al(NMe2)3]2", "what": "How tris(dimethylamido)aluminium dimer ionises, takes up an electron and breaks into ions, in the gas", "formula": "C12H36Al2N6", "ligands": {"NMe2": "dimethylamido"}, "about": "Each species is calculated as one molecule in vacuum, in its lowest form found. Molecules are chosen to fill series, and some have never been made.", "series": ["The ions of the dimer of AlX3, in the gas", "Ions by the loss of a monomer from the dimer of AlX3, in the gas"], "method": {"program": "PySCF 2.15.1, with density fitting. Our own code converges most of its orbitals, by direct minimisation, moves the atoms, and does some of its sums in a faster order.", "structures": "Relaxed in ωB97X-D3(BJ) and def2-TZVP (def2-SVP on C and H past 12 atoms), with core potentials beyond Kr, and with diffuse s and p functions for an anion. Differences of its forces gave the harmonic vibrations. Hirshfeld's charges and spins rest on spherical, spin-restricted Hartree–Fock atoms in their ground configurations, with fractional fillings.", "search": "A neutral's shapes, conformers and spins were searched with the learned potential OrbMol-v2, and then with DFT. Each ion was relaxed in its likely spins, first in def2-SVP, from the neutral's structure, from forms that the potential proposed and, with up to 8 atoms, from stretched and bent ones. It's the lowest form that any start reached, even if its bonds changed. Other isomers weren't searched for, and may lie lower. For [(Al(NMe2)3)2]⁺, a low form with other bonds that the search had passed over was then tried in ωB97M-V. Whatever its spin, such a further form is given only if, with the shared terms, it's over 0.05 eV below the first in ωB97M-V, and below it in another functional too.", "energies": "Differences of single points on those structures, with all electrons and scalar relativity (X2C), in x2c-TZVPPall with diffuse s, p and d functions (on H, x2c-TZVPall with a diffuse s). Each electronic state is the lowest found in ωB97X-D3(BJ), and the other methods start from it. Open shells are unrestricted, and so is a singlet where that was found to lower it. The main method is ωB97M-V, whose VV10 term is added after convergence, and B2GP-PLYP is a double hybrid. Each species has the spin that is lowest in ωB97M-V, unless all three other functionals put another lower. PBE0, and r²SCAN more so, tend to spread a hole or an extra electron too widely, which makes such ions too stable. An anion counts only if it holds its electron, in ωB97M-V and at its own structure, since the energy of one that doesn't depends on the basis.", "shared_terms": "Every method's value includes the same spin–orbit shift, from two-component X2C with Boettger's screening, in a split-valence basis, with 30% exact and 70% non-collinear Slater exchange, whose spin part is scaled where a transition metal's spin would otherwise change. In tests that scaling itself lowered a state by up to 0.14 eV (2% of an ionisation energy), and which states had it isn't recorded. The shift can also miss much of a degenerate level's lowering, which matters most in small radicals of heavy metals. Adiabatic values and thresholds are for 0 K, with the same unscaled zero-point energies. Vertical ones have none. An affinity is positive where the anion lies below the neutral.", "neutrals_whose_search_was_refined_in_PBE0-D3(BJ)_in_dft": ["[Al(NMe2)3]2", "Al(NMe2)3"]}, "checks_against_measurements": ["On 58 measured vertical ionisation energies of main-group molecules (all closed-shell, and mostly halides, hydrides and organics), ωB97M-V is off by a mean of 0.14 eV (1.3%), which passes the limit of 3% that was set beforehand, as do its trends. Its mean signed error is -0.7%, and its largest is 0.64 eV. Its differences between related molecules are 8% off, and 123 of the 123 that are clearly not zero have the right sign. The other methods' mean errors are PBE0-D3(BJ) 2.6% on 58, r²SCAN-D4 3.9% on 58, B2GP-PLYP-D3(BJ) 1.5% on 58, CCSD(T) 0.8% on 57.", "On 34 measured adiabatic ionisation energies of main-group molecules (mostly small hydrides, halides and alkyls, and none of Ga, In, Sn or Zn), ωB97M-V is off by a mean of 0.16 eV (1.6%), which passes the limit of 3% that was set beforehand, as do its trends. It had no case like this one, so this counts as unchecked.", "On 16 measured thresholds of dissociative ionisation (of halomethanes, three hydrides and three carbonyls), ωB97M-V is off by a mean of 0.25 eV (2.1%), which passes the limit of 3% that was set beforehand, as do its trends. It had no case like this one, so this counts as unchecked.", "Vertical affinities and the other thresholds have no check of their own."], "check_of_the_search": "120 of these molecules, of up to 25 atoms, were drawn at random and calculated again from other starts, with twice the search. Of 63 main-group ones, 59 kept their ionisation energies and adiabatic affinity within 0.05 eV (about 0.5% of an ionisation energy), and in 1 a value changed by over 0.2 eV or only one search found the ion. Of 57 with a transition metal, 54 kept their ionisation energies and adiabatic affinity within 0.05 eV (about 0.5% of an ionisation energy), and in none a value changed by over 0.2 eV or only one search found the ion.", "check_in_a_second_code": "Psi4 1.11 repeated ωB97M-V's single points for 56 small molecules drawn at random, from its own first guess and with no search for the electronic state. Of 99 adiabatic ionisation energies and affinities, 88 agree within 0.02 eV (about 0.2% of an ionisation energy, or 1% of an affinity), and 9 differ by over 0.1 eV. In 8 of those Psi4's total energies are the higher, as they would be if it stopped in a higher state. The median difference is 0.3 meV. ", "ionisation": {"vertical_ionisation_energy": {"eV": {"ωB97M-V": 7.37, "PBE0-D3(BJ)": 6.83, "r²SCAN-D4": 6.39, "B2GP-PLYP-D3(BJ)": 7.34}, "agreement": "They agree on its sign, and span 0.98 eV (13% of ωB97M-V's).", "of_which_eV": {"spin–orbit": 0.0}}, "adiabatic_ionisation_energy": {"the_ion_is": "rearranged", "eV": {"ωB97M-V": 6.7, "PBE0-D3(BJ)": 6.53, "r²SCAN-D4": 6.56, "B2GP-PLYP-D3(BJ)": 6.63}, "agreement": "They agree on its sign, and span 0.17 eV (3% of ωB97M-V's).", "of_which_eV": {"zero-point": 0.08, "spin–orbit": 0.0}}, "the_ion's_relaxation_from_the_neutral's_structure_in_ωB97M-V_eV": -0.75, "the_orbital_that_is_emptied_in_ωB97M-V": {"percent_on": {"N 2p": 75, "H 1s": 18}, "rms_radius_Å": 1.6, "without_that_electron_it_is_a": "doublet"}, "notes": ["[(Al(NMe2)3)2]⁺ has 1 stretched or broken C–H bond (2.03 Å) and 1 new N–H contact at a bonding distance (1.05 Å).", "A spectrum is unlikely to show the adiabatic value, since that form is so unlike the neutral, and a barrier may lie between them.", "In the search's def2-SVP, the lowest form with the neutral's bonds is a doublet 0.2 eV higher, which may not be a minimum."]}, "attachment": {"notes": ["At the neutral's structure, [(Al(NMe2)3)2]⁻ isn't bound in these calculations, so no vertical affinity is given.", "No form of [(Al(NMe2)3)2]⁻ was found that holds its electron and lies less than 1 eV above [Al(NMe2)3]2, in ωB97X-D3(BJ) and without zero-point energy."]}, "breaking": {"a_threshold_is": "The least energy that an electron has to bring, for two parts at rest in their lowest forms. An ion can appear later than that, since no barrier or rate of breaking is calculated, and attachment happens only at the molecule's resonances, which aren't calculated either. A negative threshold means that the step gives out energy. To break a bond into neutrals or an ion pair, an electron usually has to excite the molecule first, which can take several eV more than the energy given. Only the breaks that are listed were calculated, and another, such as one within a ligand or the loss of H2 or HX, may need less.", "breaks": [{"parts": [{"species": "Al(NMe2)3", "name": "tris(dimethylamido)aluminium", "spins": {"Al(NMe2)3": "singlet", "Al(NMe2)3⁺": "doublet", "Al(NMe2)3⁻": "doublet"}, "in_ωB97M-V_eV": {"adiabatic ionisation energy": 7.54, "adiabatic electron affinity": -0.34}}], "thresholds": [{"bond dissociation energy at 0 K": "[Al(NMe2)3]2 → Al(NMe2)3 + Al(NMe2)3", "eV": {"ωB97M-V": 2.07, "PBE0-D3(BJ)": 2.05, "r²SCAN-D4": 1.99, "B2GP-PLYP-D3(BJ)": 2.07}, "agreement": "They agree on its sign, and span 0.08 eV (4% of ωB97M-V's).", "of_which_eV": {"zero-point": -0.11, "spin–orbit": 0.0}}, {"dissociative ionisation": "e⁻ + [Al(NMe2)3]2 → Al(NMe2)3⁺ + Al(NMe2)3 + 2 e⁻", "eV": {"ωB97M-V": 9.61, "PBE0-D3(BJ)": 9.42, "r²SCAN-D4": 9.2, "B2GP-PLYP-D3(BJ)": 9.58}, "agreement": "They agree on its sign, and span 0.41 eV (4% of ωB97M-V's).", "of_which_eV": {"zero-point": -0.14, "spin–orbit": 0.0}, "dissociation_energy_of_[(Al(NMe2)3)2]⁺_into_these_in_ωB97M-V_eV": 2.91}, {"dissociative attachment": "e⁻ + [Al(NMe2)3]2 → Al(NMe2)3⁻ + Al(NMe2)3", "eV": {"ωB97M-V": 2.41, "PBE0-D3(BJ)": 2.15, "r²SCAN-D4": 2.0, "B2GP-PLYP-D3(BJ)": 2.37}, "agreement": "They agree on its sign, and span 0.41 eV (17% of ωB97M-V's).", "of_which_eV": {"zero-point": -0.25, "spin–orbit": 0.0}}, {"ion pair": "e⁻ + [Al(NMe2)3]2 → Al(NMe2)3⁺ + Al(NMe2)3⁻ + e⁻", "eV": {"ωB97M-V": 9.95, "PBE0-D3(BJ)": 9.51, "r²SCAN-D4": 9.21, "B2GP-PLYP-D3(BJ)": 9.87}, "agreement": "They agree on its sign, and span 0.74 eV (7% of ωB97M-V's).", "of_which_eV": {"zero-point": -0.27, "spin–orbit": 0.0}}]}]}, "structures": [{"species": "[Al(NMe2)3]2", "spin": "singlet", "in_ωB97X-D3(BJ)": {"parts": [{"part": "Al", "count": 1, "Hirshfeld_charge_e": 0.48}, {"part": "Al", "count": 1, "distances_Å": {"Al–Al": 2.775}, "Hirshfeld_charge_e": 0.49}, {"part": "NMe2", "count": 1, "distances_Å": {"Al–N": [1.8, 3.833]}, "Hirshfeld_charge_e": -0.24}, {"part": "NMe2", "count": 1, "distances_Å": {"Al–N": [1.804, 4.199]}, "Hirshfeld_charge_e": -0.23}, {"part": "NMe2", "count": 2, "distances_Å": {"Al–N": [1.956, 1.966]}, "Hirshfeld_charge_e": -0.01}, {"part": "NMe2", "count": 1, "distances_Å": {"Al–N": [1.807, 4.259]}, "Hirshfeld_charge_e": -0.25}, {"part": "NMe2", "count": 1, "distances_Å": {"Al–N": [1.808, 3.816]}, "Hirshfeld_charge_e": -0.22}], "zero_point_energy_eV": 13.659, "atoms_Å": "Al 0.000 0.000 0.000; C -0.348 -2.183 -1.764; N -0.827 -1.487 -0.588; C -1.990 -2.127 -0.019; H -1.116 -2.226 -2.564; H -0.062 -3.232 -1.539; H 0.538 -1.678 -2.179; H -2.335 -1.592 0.879; H -1.783 -3.176 0.280; H -2.838 -2.165 -0.735; C 2.729 -0.098 -0.821; N 1.437 0.537 -0.949; C 1.306 1.239 -2.206; H 3.558 0.637 -0.748; H 2.772 -0.730 0.081; H 2.961 -0.758 -1.684; H 1.987 2.113 -2.276; H 0.279 1.612 -2.346; H 1.530 0.587 -3.077; C -2.514 1.360 -0.433; N -1.256 1.465 0.319; C -0.682 2.810 0.115; H -2.337 1.537 -1.508; H -2.941 0.357 -0.327; H -3.253 2.103 -0.085; H -0.627 3.052 -0.958; H -1.287 3.581 0.619; H 0.340 2.857 0.512; Al -1.239 1.064 2.243; C -1.979 2.823 4.303; N -0.970 2.497 3.311; C 0.095 3.473 3.342; H -1.567 2.810 5.333; H -2.403 3.835 4.140; H -2.810 2.104 4.264; H 0.870 3.262 2.594; H -0.279 4.499 3.142; H 0.598 3.506 4.330; C -3.999 0.027 2.384; N -2.611 0.017 2.782; C -2.448 -0.659 4.055; H -4.386 -0.996 2.194; H -4.153 0.609 1.466; H -4.651 0.473 3.164; H -2.641 -1.750 3.983; H -1.427 -0.530 4.449; H -3.137 -0.260 4.828; C 1.607 0.616 2.328; N 0.355 -0.050 1.923; C 0.333 -1.411 2.487; H 1.583 0.891 3.395; H 1.774 1.522 1.732; H 2.472 -0.046 2.161; H 0.498 -1.390 3.577; H 1.125 -2.032 2.034; H -0.632 -1.890 2.291"}}, {"species": "[(Al(NMe2)3)2]⁺", "spin": "doublet", "⟨S²⟩_in_ωB97M-V": 0.75, "starts_relaxed": {"by the learned potential": 38, "by DFT": 4}, "in_ωB97X-D3(BJ)": {"parts": [{"part": "Al", "count": 1, "Hirshfeld_charge_e": 0.5, "Hirshfeld_spin": 0.03}, {"part": "Al", "count": 1, "distances_Å": {"Al–Al": 2.746}, "Hirshfeld_charge_e": 0.52, "Hirshfeld_spin": 0.0}, {"part": "NMe2", "count": 1, "distances_Å": {"Al–N": [1.845, 3.655]}, "Hirshfeld_charge_e": -0.02, "Hirshfeld_spin": 0.9}, {"part": "NMe2", "count": 1, "distances_Å": {"Al–N": [1.775, 4.208]}, "Hirshfeld_charge_e": -0.17, "Hirshfeld_spin": 0.0}, {"part": "NMe2", "count": 1, "distances_Å": {"Al–N": [1.945, 1.948]}, "Hirshfeld_charge_e": 0.05, "Hirshfeld_spin": 0.0}, {"part": "NMe2", "count": 1, "distances_Å": {"Al–N": [1.777, 4.34]}, "Hirshfeld_charge_e": -0.16, "Hirshfeld_spin": 0.0}, {"part": "NMe2", "count": 1, "distances_Å": {"Al–N": [1.965, 3.711]}, "Hirshfeld_charge_e": 0.23, "Hirshfeld_spin": 0.04}, {"part": "NMe2", "count": 1, "distances_Å": {"Al–N": [1.939, 1.973]}, "Hirshfeld_charge_e": 0.03, "Hirshfeld_spin": 0.02}], "zero_point_energy_eV": 13.737, "atoms_Å": "Al 0.000 0.000 0.000; C 0.127 -2.512 -1.180; N -0.816 -1.498 -0.702; C -2.097 -1.954 -0.495; H -0.186 -2.903 -2.162; H 0.202 -3.364 -0.481; H 1.129 -2.073 -1.300; H -2.582 -1.435 1.408; H -2.332 -2.974 -0.822; H -2.916 -1.236 -0.606; C 2.815 0.100 -0.516; N 1.485 0.632 -0.739; C 1.438 1.546 -1.868; H 3.531 0.882 -0.198; H 2.807 -0.677 0.267; H 3.230 -0.370 -1.429; H 2.037 2.460 -1.689; H 0.403 1.864 -2.077; H 1.821 1.078 -2.795; C -2.445 1.582 -0.488; N -1.327 1.355 0.447; C -0.670 2.672 0.685; H -2.083 2.096 -1.393; H -2.891 0.635 -0.811; H -3.224 2.216 -0.034; H -0.340 3.113 -0.266; H -1.365 3.366 1.182; H 0.220 2.563 1.315; Al -1.504 0.582 2.223; C -2.938 1.790 4.407; N -1.715 1.645 3.631; C -0.714 2.583 4.123; H -2.777 1.539 5.472; H -3.319 2.828 4.369; H -3.742 1.143 4.034; H 0.225 2.521 3.557; H -1.071 3.628 4.053; H -0.469 2.390 5.184; C -4.267 -0.375 1.770; N -2.901 -0.799 2.173; C -2.962 -1.594 3.430; H -4.905 -1.260 1.623; H -4.228 0.193 0.835; H -4.711 0.257 2.548; H -3.586 -2.487 3.281; H -1.956 -1.905 3.731; H -3.392 -0.981 4.231; C 1.317 0.260 2.597; N 0.155 -0.379 1.930; C 0.202 -1.825 2.239; H 1.181 0.285 3.690; H 1.474 1.281 2.229; H 2.235 -0.305 2.378; H 0.199 -1.998 3.327; H 1.129 -2.267 1.839; H -0.640 -2.356 1.779"}}], "run_times": ["ωB97X-D3(BJ) relaxations of a neutral species, with its vibrations, and its single points in four functionals and with spin–orbit coupling, and its ions at that structure, its Hartree–Fock orbitals and its dipole in small fields, in PySCF (56 atoms): 18,762 s on 32 vCPUs (AMD EPYC).", "search over the ions' shapes, conformers and spins, with the learned potential OrbMol-v2, 2 runs (28 to 56 atoms): 166 to 1,292 s each on 4 vCPUs (AMD EPYC).", "ωB97X-D3(BJ) relaxations of a cation, with its vibrations, and its single points in four functionals and with spin–orbit coupling, in PySCF (56 atoms): 13,475 s on 32 vCPUs (AMD EPYC).", "ωB97X-D3(BJ) relaxations of an anion, in PySCF (56 atoms): 7,279 s on 32 vCPUs (Intel Xeon).", "ωB97X-D3(BJ) relaxations of a cation, with a single point in ωB97M-V, in PySCF (56 atoms): 266 s on 32 vCPUs (AMD EPYC).", "ωB97X-D3(BJ) relaxations of a neutral species, with its vibrations, and its single points in four functionals and with spin–orbit coupling, and its ions at that structure, its Hartree–Fock orbitals and its dipole in small fields, in PySCF (28 atoms): 1,173 s on 16 vCPUs (AMD EPYC).", "ωB97X-D3(BJ) relaxations of a cation, with its vibrations, and its single points in four functionals and with spin–orbit coupling, in PySCF (28 atoms): 2,515 s on 16 vCPUs (AMD EPYC).", "ωB97X-D3(BJ) relaxations of an anion, with its vibrations, and its single points in four functionals and with spin–orbit coupling, in PySCF (28 atoms): 1,707 s on 16 vCPUs (AMD EPYC)."]}